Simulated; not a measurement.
{"formula": "KNa2NpCl6", "space_group": "R3", "property": "relaxed structure and formation energy", "method": {"name": "r²SCAN+rVV10", "program": "dft", "known_error": "On compounds of Pa to Cm in our tests, with or without rVV10, it missed over 50 measured formation enthalpies by 0.07 to 0.08 eV per atom and 147 volumes by 2.2% on average."}, "notes": ["A learned potential took the relaxation's first steps, and DFT finished it. No distortion of lower symmetry was looked for, except any that an order of spins or orbitals brings, so the crystal may be unstable against one.", "The values with spin–orbit coupling rest on a further run, with no atom moved and the spins started along c. All the others leave it out. With Pa to Cm we haven't tested the coupling's effect on the formation energy against measurement, and it can differ much between functionals and between programs.", "The hull is built from a list of measured and predicted phases of these elements, in the same method. Most of those were relaxed by a learned potential and then loosely by DFT, which in a few left the potential's cell as it was.", "In our tests the cohesive energies of Th to Cm missed by up to 1 eV per atom.", "A label such as Na1 counts that element's sites, in the structure's order.", "The formation energy is relative to bcc K, bcc Na, α-Np and Cl₂ molecules.", "Our list of phases has no other structure of this formula, so none was compared.", "A partly filled 5f shell has several states in r²SCAN, and a calculation can end in one that is up to 0.1 eV per atom above the lowest, with another gap and another ranking of the magnetic orders.", "The moments on neptunium are the spins alone, without the orbital moment, which opposes the spin and is usually as large or larger. The real moments on neptunium, and their order, may be quite different, or they may vanish.", "Neptunium has no stable isotope, so this crystal is radioactive.", "r²SCAN+rVV10 can choose the wrong magnetic order, or give one to a crystal that really has none."], "caution": "Some of these results are doubtful; see the notes after them.", "structure": {"cell": {"a": 7.122, "c": 19.264}, "sites": [["K", "3a", 0, 0, 0], ["Na", "3a", 0, 0, 0.2041], ["Na", "3a", 0, 0, 0.714], ["Np", "3a", 0, 0, 0.5163], ["Cl", "9b", 0.0143, 0.3481, 0.7822], ["Cl", "9b", 0.0756, 0.7203, 0.2788]], "relaxed_in": "r²SCAN+rVV10", "before_relaxation": {"source": "a calculated one from the Alexandria database", "space_group": "R3", "cell": {"a": 7.259, "c": 19.856}, "sites": [["K", "3a", 0, 0, 0], ["Na", "3a", 0, 0, 0.2021], ["Na", "3a", 0, 0, 0.7119], ["Np", "3a", 0, 0, 0.5149], ["Cl", "9b", 0.0038, 0.3482, 0.7796], ["Cl", "9b", 0.0723, 0.7104, 0.2731]]}}, "values": {"formation_energy_eV_per_atom": -2.286, "energy_above_hull_meV_per_atom": 60, "cohesive_energy_eV_per_atom": 3.88, "band_gap_eV": 1.94, "gap_is_direct": true, "least_direct_gap_eV": 1.94, "density_g_per_cm3": 3.15, "volume_Å3_per_atom": 28.21, "magnetic_order": "ferromagnetic", "kind_of_order_is_decided_in_this_method": false, "net_moment_μB_per_formula_unit": 4.0, "formation_energy_with_spin_orbit_eV_per_atom": -2.262, "band_gap_with_spin_orbit_eV": 1.89, "dimensions_of_bonding": 3, "is_polar": true, "nearest_neighbours_Å": {"Na–Cl": 2.72, "Np–Cl": 2.75, "K–Cl": 3.03}, "neighbours": {"K": "6 Cl (3 at 3.03 and 3 at 3.18 Å) [KCl₆ octahedron, angles 76 to 109°]", "Na1": "6 Cl (3 at 2.72 and 3 at 2.84 Å) [NaCl₆ octahedron, angles 82 to 96°]", "Na2": "6 Cl (3 at 2.76 and 3 at 2.84 Å) [NaCl₆ octahedron, angles 78 to 99°]", "Np": "6 Cl (3 at 2.75 and 3 at 2.76 Å) [NpCl₆ octahedron, angles 80 to 100°]", "Cl1": "1 Np at 2.75 Å, 2 Na at 2.76 and 2.84 Å and 1 K at 3.18 Å", "Cl2": "2 Na at 2.72 and 2.84 Å, 1 Np at 2.76 Å and 1 K at 3.03 Å"}, "shortest_distances_of_other_pairs_Å": {"Na–Np": 3.81, "K–Na": 3.93}, "lowest_mixture_of_other_formulas": [{"formula": "NaCl", "space_group": "Fm-3m", "share_of_atoms": 0.4, "formation_energy_eV_per_atom": -2.147, "structure_is_from": "the Materials Project"}, {"formula": "K2NpCl5", "space_group": "Pnma", "share_of_atoms": 0.4, "formation_energy_eV_per_atom": -2.452, "structure_is_by_analogy": true}, {"formula": "NpCl3", "space_group": "P6_3/m", "share_of_atoms": 0.2, "formation_energy_eV_per_atom": -2.533, "structure_is_from": "the Materials Project"}], "energy_above_that_mixture_meV_per_atom": 60}, "notes_on_the_results": {"notes": ["Through its 6 Cl, Na1 shares edges with 3 Np, and corners with 6 Na (Na–Cl–Na 131 to 147°). Through its 6 Cl, Na2 shares a face with 1 Np, and corners with 6 Na (Na–Cl–Na 131 to 147°) and 3 Np. Through its 6 Cl, Np shares a face with 1 Na, edges with 3 Na, and corners with 3 Na. That count leaves out K.", "The magnetic order is undecided, since the lowest states are too close to rank with confidence. The spins lie 7.1 Å or more apart and hardly couple, so they would be paramagnetic at all but the lowest temperatures.", "The band gap is direct, at Γ. Both edges of the gap belong to the majority spin. r²SCAN puts the filled 5f levels of neptunium too high and the empty ones too low, so the real gap may be much wider than r²SCAN's, as it was by 1.5 to 2 eV in our tests of three dioxides."]}, "run_times": {"relaxation_and_ground_state": ["The learned potential PET-OMat, first guess at the structure, which DFT may not use (10 atoms): 12 s on 4 vCPUs (AMD EPYC).", "r²SCAN+rVV10 single point, 4 runs (spin-polarised): from 31 s (10 atoms, 25 k-points, light settings) to 3.2 min (10 atoms, 50 k-points) on 4 vCPUs (Intel Xeon), summing to 5.2 min.", "r²SCAN+rVV10 single point, 4 runs (spin-polarised): from 15 s (20 atoms, 16 k-points, light settings) to 84 s (20 atoms, 81 k-points) on 16 vCPUs, summing to 3.3 min.", "r²SCAN+rVV10 relaxation (10 atoms, 50 k-points, spin-polarised, 7 steps): 3.4 min on 16 vCPUs (Intel Xeon).", "r²SCAN+rVV10 single point with band energies, 2 runs (10 atoms, 162 k-points, spin-polarised): 57 s (bands at 3 k-points) and 77 s (bands at 41 k-points) on 16 vCPUs (Intel Xeon).", "r²SCAN+rVV10 single point with band energies (10 atoms, 25 k-points, bands at 11 k-points, spin-polarised): 2.0 min on 4 vCPUs (Intel Xeon).", "r²SCAN+rVV10+SOC single point with band energies (10 atoms, 25 k-points, bands at 11 k-points): 88 s on 16 vCPUs (Intel Xeon).", "Together these used 3.3 vCPU-hours."]}}